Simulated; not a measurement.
{"material": "amorphous C₆₁B₃₉ at 2.455 g/cm³", "family": "covalent amorphous films", "design": {"base": "B", "second": "C", "second_percent": 61, "third": null, "third_percent": 0, "fourth": null, "fourth_percent": 0, "packing": 81}, "nominal_atomic_percent": {"B": 39.0, "C": 61.0}, "method": "One cell of this glass, which learned potentials quenched from the melt and DFT then relaxed. One cell's values scatter about the glass's. Springs hindered gas molecules from forming while it was hot, and where there is Si they also hinder any O from bonding to C or H. The density is an input. So fast a quench leaves far more dangling bonds than a real film has, and the composition may really crystallise or unmix. VASP then calculated the cells in r²SCAN+rVV10 at one k-point, without spin. A cell counts as relaxed if no force is over 0.15 eV/Å. A learned potential proposes how the ions follow a strain or a field, and directions in which it slides are pinned. That can leave one cell's modulus a fifth too high. The moduli are Voigt's averages, an upper bound. Neighbours are counted within 0.4 Å of the sum of their covalent radii but not across four-membered rings, and their means are over the atoms other than hydrogen. The mean bond length averages each kind of bond's median, and leaves out bonds to hydrogen. The formation energy is from the elements' crystals and molecules, whose runs had their own cutoff and k-meshes, with no correction. The electrons' responses are plain r²SCAN's. The spectrum is of independent electrons on a finer mesh, with the empty bands raised by HSE06's shift. The index is at 633 nm, from ε∞ in a finite field, with that spectrum's dispersion. A defect's absorption can pull a cell's index below √ε∞.", "check_against_measurements": {"summary": "Against measurements on deposited films, at their measured densities, this method's mean error, and its root-mean-square error in a change, were: Young's modulus 15% high and 31% (9 cases, and 4 with no value); index 31% high and 76% (10 cases, and 7 with no value); dielectric constant κ 4% low and 23% (13 cases, and 1 with no value). Over amorphous materials of all sorts, they were 1% high and 2% for 50 bond lengths, and 1% high and 13% for 53 coordination numbers. The index did no better than predicting no change. No formation energy or thermal conductivity was compared.", "properties": {"Young's modulus": {"bar": "missed, with an error in a change of 31%, against a bar of 22% and 143% for predicting no change", "least_change_taken_as_resolved": "37%"}, "dielectric constant κ": {"bar": "missed, with an error in a change of 23%, against a bar of 15% and 40% for predicting no change", "least_change_taken_as_resolved": "27%"}, "mean bond length": {"bar": "missed, with an error in a change of 2.7% among films, against a bar of 2% and 22% for predicting no change", "least_change_taken_as_resolved": "4%"}, "mean coordination number": {"bar": "missed, with an error in a change of 13% (15% among films), against a bar of 10% and 69% for predicting no change", "least_change_taken_as_resolved": "17%"}}, "failed": {"refractive index": "an error in a change of 76%, against a bar of 3.5% and 18% for predicting no change"}}, "atoms_in_the_cell": {"B": 38, "C": 60}, "density_g_per_cm3": 2.455, "youngs_modulus_gpa": 323.229, "mean_coordination": 3.633, "mean_bond_length_angstrom": 1.568, "formation_energy_ev_per_atom": 0.423, "pressure_gpa": 2.128, "bulk_modulus_gpa": 224.321, "shear_modulus_gpa": 128.281, "hse06_gap_between_levels_at_gamma_ev": 0.758, "failures": ["It gave no response to a field. Its ε∞ was very uneven or far too large, as a level in the gap can make it, and is left out."], "structure_from_the_learned_potential": {"cubic_cell_side_angstrom": 9.147, "positions_angstrom": {"B": [[4.137, 4.786, 6.4], [5.764, 7.915, 3.14], [7.737, 0.428, 7.6], [7.137, 8.317, 6.533], [8.87, 2.445, 2.798], [6.515, 8.384, 0.354], [8.399, 7.458, 3.127], [1.412, 0.202, 6.286], [2.124, 8.114, 8.778], [0.243, 8.346, 8.516], [3.732, 0.656, 6.806], [9.098, 6.419, 5.772], [0.857, 7.365, 0.834], [7.179, 5.589, 3.066], [2.885, 6.131, 1.372], [7.747, 4.394, 1.693], [2.391, 4.571, 8.673], [0.938, 0.63, 4.302], [0.981, 6.042, 8.047], [7.037, 0.473, 1.479], [3.368, 0.506, 1.703], [0.208, 4.396, 3.896], [5.791, 4.202, 3.629], [2.81, 2.318, 6.795], [5.366, 3.926, 1.032], [6.527, 6.03, 5.551], [6.324, 0.387, 5.458], [6.597, 4.278, 8.467], [5.466, 8.61, 6.783], [0.851, 6.037, 2.55], [1.596, 8.618, 3.096], [3.693, 3.143, 7.934], [0.179, 4.057, 8.755], [7.85, 4.31, 5.455], [7.513, 1.917, 5.26], [5.382, 6.193, 0.73], [1.768, 3.936, 2.226], [3.061, 4.906, 3.977]], "C": [[3.053, 0.11, 0.211], [1.414, 2.757, 5.884], [6.789, 6.91, 0.945], [8.501, 7.708, 4.704], [6.789, 4.944, 4.493], [7.92, 4.669, 0.112], [4.24, 6.797, 1.575], [0.619, 7.621, 2.385], [4.038, 2.418, 3.309], [5.225, 4.927, 8.933], [3.426, 0.205, 4.31], [5.652, 2.045, 7.605], [4.342, 3.492, 5.463], [2.106, 6.587, 0.115], [3.985, 4.578, 8.1], [7.613, 7.114, 5.728], [9.008, 9.046, 5.142], [8.931, 6.849, 8.8], [4.043, 1.905, 1.964], [4.666, 1.928, 8.695], [4.69, 2.542, 0.878], [0.141, 4.883, 5.365], [4.641, 7.323, 6.347], [6.96, 7.072, 2.523], [3.748, 0.814, 8.408], [4.268, 3.756, 4.006], [4.129, 2.032, 5.673], [0.996, 3.132, 3.453], [9.029, 2.059, 1.329], [1.32, 1.689, 6.94], [4.324, 7.737, 2.571], [6.915, 0.845, 3.031], [7.736, 1.836, 3.665], [5.288, 1.186, 6.423], [7.92, 0.542, 6.013], [0.685, 1.752, 8.281], [8.729, 5.121, 2.692], [6.304, 4.212, 2.205], [1.158, 4.537, 7.654], [2.329, 5.347, 2.63], [3.318, 7.523, 5.959], [5.148, 6.027, 6.211], [2.972, 8.923, 5.687], [8.26, 1.062, 0.793], [7.308, 3.115, 6.216], [1.63, 3.712, 0.694], [6.516, 8.712, 7.978], [1.301, 4.274, 6.152], [1.238, 8.212, 7.331], [3.185, 8.666, 3.015], [8.815, 0.737, 8.633], [2.357, 6.494, 5.982], [6.178, 0.027, 3.934], [2.591, 5.131, 5.587], [1.272, 2.211, 4.561], [7.876, 6.179, 0.201], [6.585, 3.098, 7.415], [0.824, 2.563, 0.323], [3.839, 1.505, 4.343], [1.164, 6.902, 6.666]]}}, "structure_relaxed_by_dft": {"cubic_cell_side_angstrom": 9.147, "positions_angstrom": {"B": [[4.168, 4.758, 6.44], [5.774, 7.955, 3.065], [7.74, 0.471, 7.591], [7.156, 8.356, 6.529], [8.816, 2.463, 2.777], [6.528, 8.403, 0.352], [8.363, 7.53, 3.083], [1.518, 0.218, 6.348], [2.25, 8.091, 8.709], [0.115, 8.362, 8.337], [3.772, 0.612, 6.825], [9.054, 6.369, 5.85], [0.768, 7.263, 0.875], [7.22, 5.628, 3.077], [2.855, 6.144, 1.425], [7.725, 4.424, 1.695], [2.431, 4.398, 8.616], [0.916, 0.655, 4.234], [1.067, 6.049, 8.095], [7.024, 0.452, 1.491], [3.381, 0.472, 1.715], [0.2, 4.399, 3.908], [5.761, 4.247, 3.622], [2.84, 2.3, 6.805], [5.39, 3.882, 1.041], [6.523, 6.078, 5.584], [6.33, 0.392, 5.441], [6.595, 4.292, 8.475], [5.466, 8.649, 6.772], [0.835, 6.018, 2.572], [1.606, 8.622, 3.056], [3.746, 3.087, 7.924], [0.23, 4.141, 8.777], [7.795, 4.354, 5.447], [7.496, 1.925, 5.257], [5.384, 6.149, 0.759], [1.703, 3.951, 2.227], [3.033, 4.879, 3.98]], "C": [[3.049, 0.105, 0.218], [1.437, 2.755, 5.868], [6.764, 6.909, 0.917], [8.428, 7.797, 4.636], [6.763, 5.032, 4.473], [7.933, 4.706, 0.114], [4.226, 6.721, 1.616], [0.599, 7.629, 2.354], [4.025, 2.397, 3.315], [5.219, 4.897, 8.966], [3.417, 0.184, 4.331], [5.68, 2.047, 7.612], [4.362, 3.499, 5.469], [2.098, 6.687, 0.158], [3.969, 4.55, 8.141], [7.635, 7.145, 5.733], [8.98, 9.076, 5.068], [8.933, 6.857, 8.783], [4.05, 1.866, 1.975], [4.692, 1.9, 8.711], [4.714, 2.501, 0.906], [0.136, 4.88, 5.365], [4.67, 7.317, 6.366], [6.958, 7.089, 2.498], [3.768, 0.782, 8.411], [4.261, 3.743, 3.997], [4.159, 2.034, 5.684], [0.955, 3.128, 3.452], [8.96, 2.09, 1.305], [1.379, 1.671, 6.976], [4.333, 7.748, 2.535], [6.874, 0.866, 3.027], [7.667, 1.875, 3.653], [5.3, 1.233, 6.397], [7.944, 0.572, 5.998], [0.694, 1.743, 8.295], [8.731, 5.11, 2.689], [6.297, 4.178, 2.218], [1.218, 4.522, 7.642], [2.301, 5.35, 2.677], [3.34, 7.496, 5.982], [5.185, 6.015, 6.294], [2.995, 8.902, 5.713], [8.26, 1.025, 0.802], [7.269, 3.151, 6.201], [1.61, 3.711, 0.694], [6.523, 8.775, 7.991], [1.32, 4.263, 6.141], [1.237, 8.21, 7.321], [3.176, 8.621, 3.042], [8.84, 0.709, 8.649], [2.384, 6.475, 5.981], [6.18, 0.022, 3.929], [2.597, 5.101, 5.571], [1.263, 2.21, 4.559], [7.86, 6.201, 0.197], [6.583, 3.122, 7.421], [0.796, 2.55, 0.32], [3.848, 1.481, 4.354], [1.169, 6.879, 6.639]]}}, "run_times": ["melt and quenches on learned NEPs in LAMMPS, and an anneal on PET-MAD-S 1.6, 6 runs (98 to 102 atoms): 4,433 to 4,690 s each on 4 vCPUs (AMD EPYC).", "r²SCAN+rVV10 relaxation in VASP, 6 runs (98 to 102 atoms): 345 to 761 s each on 16 vCPUs (AMD EPYC, Intel Xeon).", "r²SCAN response to a field in VASP, 2 runs (98 to 102 atoms): 916 to 1,104 s each on 16 vCPUs (AMD EPYC).", "r²SCAN+rVV10 force constants in VASP, 2 runs (98 to 102 atoms): 448 to 621 s each on 16 vCPUs (AMD EPYC, Intel Xeon).", "r²SCAN+rVV10 elastic constants in VASP, 5 runs (98 to 102 atoms): 506 to 1,018 s each on 16 vCPUs (AMD EPYC).", "HSE06 levels in VASP, 4 runs (98 to 102 atoms): 45 to 81 s each on 16 vCPUs (AMD EPYC, Intel Xeon).", "r²SCAN optical spectrum in VASP, 4 runs (98 to 102 atoms): 149 to 247 s each on 16 vCPUs (Intel Xeon).", "r²SCAN response to a field in VASP, with no result, 2 runs: 3,179 to 3,628 s each on 16 vCPUs (AMD EPYC).", "r²SCAN+rVV10 elastic constants in VASP, with no result: 279 s on 16 vCPUs (AMD EPYC)."]}